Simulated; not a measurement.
{"formula": "Ti4Ni3Cu", "space_group": "P2", "property": "plasma frequency and Fermi velocity", "method": {"name": "r²SCAN", "program": "The DFT code and BoltzTraP2 26.3.1", "known_error": "In our tests on 28 metals, its plasma frequencies missed the measured ones by 13% in the median and were mostly too high, most of all in the magnets Fe and FeSn, at 1.7 and 2.6 times the measured."}, "notes": ["BoltzTraP2 interpolated the bands from 1936 irreducible k-points. The sums over the Fermi surface are at 300 K, without spin–orbit coupling. The plasma frequency is Drude's, unscreened. All electrons are taken to have one mean free path λ, which isn't calculated. Correlations that make electrons heavier are left out.", "These are the figures of the magnetic order that is given, and can change much with that order.", "The remaining notes are on the crystal's structure and ground state.", "r²SCAN can give a metal moments that are too large, or that the real one lacks, and can choose the wrong order."], "values": {"plasma_frequency_eV": 2.44, "rms_fermi_velocity_1e5_m_per_s": 1.92, "resistivity_times_mean_free_path_1e-16_ohm_m2": 17.7, "lowest_plasma_frequency_eV": 2.14, "highest_plasma_frequency_eV": 2.74, "resistivity_times_mean_free_path_along_best_axis_1e-16_ohm_m2": 14.3, "resistivity_times_mean_free_path_along_worst_axis_1e-16_ohm_m2": 22.7, "spin_polarisation_of_current_percent": -11}, "structure": {"cell": {"a": 4.251, "b": 6.262, "c": 8.188, "beta": 91.03}, "sites": [["Ti", "1a", 0, 0, 0], ["Ti", "1a", 0, 0.4942, 0], ["Ti", "1b", 0, 0.0072, 0.5], ["Ti", "1b", 0, 0.5007, 0.5], ["Ti", "2e", 0.4664, 0.4951, 0.7309], ["Ti", "2e", 0.4802, 0.0043, 0.7701], ["Ni", "1c", 0.5, 0.2938, 0], ["Ni", "1d", 0.5, 0.2095, 0.5], ["Ni", "2e", 0.0556, 0.7334, 0.2495], ["Ni", "2e", 0.0574, 0.2648, 0.2497], ["Cu", "1c", 0.5, 0.7156, 0], ["Cu", "1d", 0.5, 0.7848, 0.5]], "relaxed_in": "r²SCAN", "starting_structure": "a calculated one from the Alexandria database"}, "ground_state": {"method": "r²SCAN", "program": "dft", "energy_above_hull_meV_per_atom": 64, "magnetic_order": "ferrimagnetic"}, "notes_on_the_results": {"notes": ["The plasma frequency is 2.74 eV at 12° from [10−1], 2.41 at 23° from [101] and 2.14 along b, with a root mean square of 2.44.", "The resistivity times λ is 14.3 × 10⁻¹⁶ Ω m² at 12° from [10−1], 18.1 at 23° from [101] and 22.7 along b, with a harmonic mean of 17.7.", "The mean plasma frequency is 1.62 eV for the majority spin and 1.82 eV for the minority spin, which add in squares. In these sums the two spins have 0.44 and 0.40 states per eV and atom, with root-mean-square velocities of 1.76 and 2.08 × 10⁵ m/s. With one relaxation time, the current's spin polarisation is 11%, in favour of the minority spin.", "The remaining notes are on the crystal's structure and ground state.", "The crystal's relaxation began in space group Pmma with 16 atoms in the primitive cell, and didn't keep that symmetry."]}, "run_times": {"this_property": ["r²SCAN single point with band energies, 14 runs (16 atoms, 384 k-points, spin-polarised): from 79 s (bands at 323 k-points) to 5.5 min (bands at 320 k-points) on 16 vCPUs, summing to 39 min.", "BoltzTraP2, band interpolation and Boltzmann transport, 4 runs (16 atoms, 27 bands): from 6 s (264 irreducible k-points) to 27 s (1,936 irreducible k-points) on 4 vCPUs (AMD EPYC), summing to 52 s.", "Together these used 11 vCPU-hours."]}}